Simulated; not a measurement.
{"formula": "Sr4Cu", "space_group": "Pm-3m", "property": "magnetic ground state among collinear orders", "method": {"name": "r²SCAN", "program": "dft", "known_error": "On metals with no moment on V to Ni or in an f shell in our tests, it told rightly whether a magnet has a net moment or is an antiferromagnet in 4 of 7, gave moments to 7 of 18 that have no magnetic order, and made weak magnets' moments several times too large. Its competing phases and elements may have used any of our builds. Put on one zero, their energies agreed within 0.13 meV per atom in nine of ten, but about one magnetic run in fifty ended in another state."}, "notes": ["The moments are spins alone, and a site's is that within a sphere whose radius is about 0.4 of its atom's shortest bond.", "A label such as Sr1 counts that element's sites, in the structure's order."], "caution": "Some of these results are doubtful; see the notes after them.", "values": {"magnetic_order": "ferromagnetic", "kind_of_order_is_decided_in_this_method": true, "net_moment_μB_per_formula_unit": 0.15, "magnetisation_T": 0.007, "site_moments_μB": {"Sr1": 0.08, "Cu": -0.04}, "spin_polarisation_at_fermi_level_percent": -13, "list_of_orders": [{"order": "parallel spins", "energy_meV_per_magnetic_atom": 0}, {"order": "no moments", "energy_meV_per_magnetic_atom": 21}]}, "structure": {"cell": {"a": 6.17}, "sites": [["Sr", "1a", 0, 0, 0], ["Sr", "3c", 0, 0.5, 0.5], ["Cu", "1b", 0.5, 0.5, 0.5]], "relaxed_in": "r²SCAN", "starting_structure": "a calculated one from the Alexandria database"}, "ground_state": {"method": "r²SCAN", "program": "dft", "energy_above_hull_meV_per_atom": 47}, "notes_on_the_results": {"notes": ["By their coarse meshes of k-points, the list's energies can be several meV off.", "The polarisation is averaged over about 0.1 eV, and is negative since it favours the minority spin.", "DFT often gives a metal weak moments that the real one lacks, so this one's may not be real.", "This is the lowest state found from four collinear starts. The list's distances and energies, per Cu, are from rougher runs with fewer k-points, on the structure relaxed from parallel spins. With the two compared states relaxed and with the full k-points, the best other state lies 11.9 meV per Cu higher. Most of the moment lies outside the spheres of the atoms that count as magnetic, so these energies aren't couplings between those atoms' spins."]}}